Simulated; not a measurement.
{"formula": "ZrC", "space_group": "Fm-3m", "property": "relaxed structure and ground state", "method": {"name": "LDA", "program": "dft", "in_general": "The crystal is relaxed with density functional theory in a plane-wave PAW code, using LDA, the local density approximation, with spin. DFT starts from a learned potential's guess (PET-MAD or PET-OMat) where that lies near the starting structure, and from the starting structure too where the guess goes far. A few collinear magnetic orders are tried wherever a moment survives, and the relaxation keeps the starting symmetry unless such an order lowers it. All this is at 0 K, for perfectly ordered crystals, without zero-point energy, spin–orbit coupling, a Hubbard U or long-range dispersion forces.", "caveats": ["Its PAW files were made for PBE, and in tests two programs' LDA formation energies typically differed by 0.01 eV per atom, and by 0.02 in oxides."]}, "values": {"volume_Å3_per_atom": 12.5, "density_g_per_cm3": 6.86, "formation_energy_eV_per_atom": -0.929, "band_gap_eV": 0.0, "magnetic_order": "none"}, "structure": {"cell": {"a": 4.642}, "sites": [["Zr", "4a", 0, 0, 0], ["C", "4b", 0.5, 0.5, 0.5]], "relaxed_in": "LDA", "starting_structure": "a measured one from the Crystallography Open Database", "before_relaxation": {"space_group": "Fm-3m", "cell": {"a": 4.7}, "sites": [["Zr", "4a", 0, 0, 0], ["C", "4b", 0.5, 0.5, 0.5]]}}, "measured": ["Measured at 298 K: a = 4.700 Å (Journal of Solid State Chemistry, 2012; COD 1562921). The relaxed volume is 3.7% smaller."], "notes_on_the_results": {"notes": ["Relaxed ZrC: space group Fm-3m, 2 atoms in the primitive cell, 12.50 Å³ per atom, 6.86 g/cm³", "Neighbours: Zr has 6 C at 2.32 Å and 12 Zr at 3.28 Å [ZrC₆ octahedron]. C has 6 Zr at 2.32 Å.", "Formation energy: −0.929 eV per atom, from ω-Zr (space group P6/mmm; LDA puts this form 15 meV per atom lower than hcp Zr) and graphite (space group P6_3/mmc).", "Magnetism: no moments. No lower state came from starting with parallel spins.", "Band gap (LDA): none, so it is a metal. Its electrons could fill whole bands, but these overlap the next by at least 1.33 eV. The density of states at the Fermi level, averaged over about 0.1 eV, is 0.15 per eV per atom."]}, "run_times": {"this_calculation": ["LDA single point, 4 runs (2 atoms): from 1 s (7×7×7 k-mesh, spin-polarised) to 2 s (13×13×13 k-mesh, spin-polarised, light settings) on 4 vCPUs (Intel Xeon), summing to 6 s.", "LDA relaxation, 2 runs (2 atoms, 4 steps): 2 s (15×15×15 k-mesh) and 4 s (20×20×20 k-mesh) on 4 vCPUs (Intel Xeon).", "LDA single point with band energies (2 atoms, 12×12×12 k-mesh, bands at 256 k-points): 2 s on 4 vCPUs (Intel Xeon).", "Together these used 56 vCPU-seconds."]}}